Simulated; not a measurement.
{"formula": "VCo3", "space_group": "Pm-3m", "property": "optical response and colour of a metal", "method": {"name": "r²SCAN", "program": "dft", "known_error": "In our tests on 21 metals, its reflectance near 633 nm missed the measured one by 4 percentage points in the median, but by 19 to 28 in copper, TiN and AuAl₂, and in an earlier test by 38 in VN."}, "notes": ["The spectrum is that of independent particles, without local fields or spin–orbit coupling. The free electrons' damping isn't calculated, but taken as 0.1 eV. The transitions between bands are smeared by 0.1 eV, and their lifetimes, which would smooth peaks and dips, are left out.", "A reflectance is a flat surface's at normal incidence, and the colour is that of its mirror reflection in daylight. They and ε are means over polarisations. The film is free-standing and has that mean ε, and the sunlight is AM1.5G. The sphere is far smaller than the wavelength, and a value for a range is a mean over photon energy. The dip is the lowest clear local minimum from 390 to 750 nm, and its place is only rough.", "These are the figures of the magnetic order that is given, and can change much with that order. The plasma energy and colour can be far off if the moments are false.", "The lowest plasmon is taken as the first energy at which ε₁ rises through zero with an ε₂ under 2, or under 5 if that zero is sharp. The strongest peak of energy loss can lie far higher. Over 8 eV ε₁ often grazes zero, so the plasmon can be many eV wide, and another zero could have counted. Its energy hasn't been tested against measurement.", "The remaining notes are on the crystal's structure and ground state.", "r²SCAN puts the magnetic metals Cr, Fe and Co too low in energy beside many of their compounds, so one that has been made can seem unstable, most of all where that element is among its competing phases.", "r²SCAN can give a metal moments that are too large, or that the real one lacks, and can choose the wrong order."], "caution": "The crystal's structure or ground state is in some doubt; see the notes after the results.", "structure": {"cell": {"a": 3.512}, "sites": [["V", "1a", 0, 0, 0], ["Co", "3c", 0, 0.5, 0.5]], "relaxed_in": "r²SCAN", "starting_structure": "a calculated one from the Open Quantum Materials Database"}, "values": {"unscreened_plasma_energy_of_free_electrons_eV": 4.27, "lowest_plasmon_eV": 12.31, "interband_onset_eV": null, "reflectance_percent": {"450 nm": 67, "550 nm": 66, "633 nm": 67, "650 nm": 67}, "permittivity_at_633_nm": {"ε1": -1.5, "ε2": 48}, "dip_in_reflectance": {"wavelength_nm": 500, "reflectance_percent": 61}, "interband_ε2": {"0.5 eV": 51, "0.75 eV": 57, "1 eV": 45, "1.25 eV": 52, "1.5 eV": 50, "2 eV": 47, "3 eV": 33, "5 eV": 5.9}, "plasmonic_quality_−ε1/ε2_at_633_nm": 0.03, "colour_CIELAB": {"L*": 85, "a*": 3, "b*": 0, "C*": 3}, "sunlight_absorbed_by_an_opaque_piece_percent": 34, "daylight_through_a_10_nm_film_percent": 10, "absorption_of_a_small_sphere_in_water_um2_per_um3": {"400 to 700 nm": 7.0, "700 to 1350 nm": 2.5}, "mean_interband_ε2_from_800_to_2500_nm": 51}, "ground_state": {"method": "r²SCAN", "program": "dft", "energy_above_hull_meV_per_atom": 42, "magnetic_order": "ferrimagnetic"}, "notes_on_the_results": {"notes": ["The mean ε₁ first rises through zero at 0.57 eV, but with an ε₂ of 61 that is too damped to count as a plasmon. The lowest zero that is sharp, or has little loss, is the plasmon at 12.31 eV.", "Up to 8 eV, the mean ε₂ of the transitions between bands has local peaks of 53 at 1.6 eV, 39 at 2.7 eV and 5.7 at 7.0 eV. It is already over 1 at 0.3 eV, the lowest energy that is looked at, so no onset is given. A clear window, in which it stays under 1 just above the plasmon, is looked for only where the plasmon lies under 5 eV.", "The absorption of a small sphere of it in water has no strong, clear peak between 0.5 and 5 eV, but rises to 71 μm² per μm³ by 5 eV. The sphere's plasmon needs ε₁ near −3.5 and a small ε₂.", "The remaining notes are on the crystal's structure and ground state.", "Another structure of this formula, one from the Materials Project in space group P6_3/mmc, lies 7 meV per atom below the crystal."]}, "run_times": {"this_property": ["r²SCAN single point with independent-particle optics (4 atoms, 5,324 k-points, 36 empty bands, spin-polarised): 6.5 min on 4 vCPUs (AMD EPYC)."]}}